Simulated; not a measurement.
{"material": "amorphous Sb₁₂Te₈₈", "nominal_atomic_percent": {"Sb": 12.0, "Te": 88.0}, "how_its_cells_were_made": "A learned potential (a NEP) cooled 6 melts of about 100 atoms (starting temperature 1200 K) at 0.7 to 2.1 K/ps, under 0.3 GPa, and another, PET-MAD, annealed them. VASP, in r²SCAN+rVV10 without spin, then relaxed each glass's atoms and volume at 0 K. The melts were cooled under a load, which was chosen to bring six trial glasses near their measured densities. So fast a quench leaves more disorder than a real glass has, and the composition may really crystallise or unmix.", "remarks": ["Some of these results are doubtful; see the notes after them."], "cell": "Number 2 of 5. One cell's values scatter about the glass's.", "atoms_in_the_cell": {"Sb": 12, "Te": 88}, "structure": {"method": "A learned potential's quench, last relaxed in r²SCAN+rVV10 by our DFT code.", "cubic_cell_side_angstrom": 15.303, "positions_angstrom": {"Sb": [[8.19, 7.05, 9.56], [11.94, 8.45, 9.8], [9.87, 7.73, 0.43], [6.67, 10.34, 1.44], [1.01, 4.33, 4.93], [8.9, 3.81, 7.22], [12.68, 4.64, 15.17], [10.19, 4.46, 3.23], [1.04, 12.75, 10.04], [0.36, 9.65, 7.36], [7.14, 7.03, 3.73], [6.19, 3.43, 10.47]], "Te": [[13.58, 10.31, 4.64], [0.47, 5.72, 12.71], [5.44, 7.85, 9.52], [0.08, 12.35, 12.86], [6.24, 0.55, 7.83], [13.22, 15.1, 8.02], [13.03, 14.31, 3.72], [12.85, 0.24, 0.06], [3.29, 10.99, 15.24], [10.81, 2.68, 0.69], [13.36, 2.32, 12.9], [11.15, 2.03, 11.08], [7.74, 14.67, 12.2], [2.83, 2.49, 9.43], [12.46, 2.38, 8.65], [7.68, 12.88, 5.01], [11.9, 12.53, 5.73], [2.06, 8.23, 4.9], [3.39, 0.44, 11.26], [5.58, 8.78, 5.88], [12.03, 6.39, 2.24], [11.22, 9.77, 7.34], [11.56, 10.48, 14.34], [8.41, 15.27, 1.18], [8.1, 5.65, 1.27], [7.0, 1.75, 13.94], [3.86, 2.11, 3.55], [0.73, 11.65, 3.83], [11.02, 0.94, 4.13], [9.89, 14.56, 6.74], [15.08, 6.97, 3.87], [13.21, 6.45, 6.48], [3.36, 5.83, 5.52], [1.44, 13.17, 6.07], [14.05, 11.64, 8.88], [12.48, 11.42, 11.81], [1.01, 7.66, 9.29], [9.06, 3.6, 13.64], [5.15, 6.8, 14.89], [5.94, 4.01, 4.35], [15.05, 7.79, 15.22], [9.38, 6.28, 5.46], [8.5, 9.23, 7.0], [15.21, 2.9, 1.48], [12.53, 10.78, 1.93], [6.3, 4.72, 7.94], [9.25, 13.06, 2.73], [11.11, 6.2, 13.39], [1.75, 4.86, 1.25], [14.63, 3.98, 10.96], [2.46, 1.96, 6.14], [0.97, 9.47, 11.42], [7.97, 2.2, 5.02], [8.44, 1.56, 9.32], [13.95, 8.29, 12.63], [0.34, 0.09, 9.47], [7.17, 11.46, 8.28], [1.18, 0.52, 2.53], [3.13, 12.75, 2.1], [9.33, 12.9, 9.03], [4.67, 8.29, 1.89], [9.53, 9.0, 11.11], [2.75, 11.12, 7.56], [3.62, 0.6, 15.17], [15.03, 10.41, 0.84], [5.02, 2.8, 0.77], [7.55, 9.01, 14.23], [15.29, 4.89, 7.51], [10.31, 14.58, 13.69], [7.43, 5.49, 12.0], [5.33, 11.05, 4.26], [2.78, 4.25, 13.77], [5.79, 14.11, 1.38], [15.28, 14.2, 15.01], [6.17, 12.96, 13.73], [8.8, 9.26, 3.02], [11.8, 14.19, 11.37], [8.93, 11.51, 14.19], [4.92, 9.76, 11.42], [3.61, 4.85, 10.6], [11.48, 5.86, 8.77], [4.92, 14.11, 9.42], [5.51, 15.06, 4.13], [2.96, 12.8, 13.1], [1.48, 1.8, 13.58], [15.21, 0.55, 5.06], [12.23, 3.28, 5.07], [3.38, 8.19, 13.13]]}}, "density": {"method": "The volume that VASP's r²SCAN+rVV10 gave after the learned potential's quench.", "known_error": "It was about 4% under the measured density in 32 chalcogenide glasses and films.", "g_per_cm3": 5.88}, "thermal_conductivity": {"method": "Calculated by the harmonic theory of Allen and Feldman, in r²SCAN+rVV10 without spin, by our plane-wave PAW DFT code. That relaxed the cell's atoms again at its volume, to 0.003 eV/Å, and found its force constants by perturbation theory, at 300 eV and Γ. They were interpolated to 4×4×4 wavevectors, with the long-ranged forces of the Born charges. A mode's diffusivity sums its couplings to the others by the heat flux, and we gave that sum's delta function a Gaussian's standard deviation of 0.25 meV, which is four spacings of the lower half of the modes. The modes have Bose–Einstein statistics, and the structure is frozen at every temperature. Anharmonicity, the long free paths of sound waves, any electrons' heat and a film's interfaces are left out.", "known_error": "It usually reads low, and it failed its check on changes. For about 35 chalcogenide glasses and films at room temperature, it gave a median of about 0.75 of the measured value, and 0.6 to 1.15 for eight in ten. Most bulk selenides read about 0.7, as did Ge₂Sb₂Te₅, the best-measured film, while one laboratory's films and two Te-rich glasses mostly read high. It followed the changes among bulk Ge–Ga–Se glasses, but among like tellurides it did worse than assuming none. Other temperatures are unchecked, and many such glasses soften or crystallise below 600 K.", "cautions": ["Some of these results are doubtful; see the notes after them."], "at_300_k_w_per_m_k": 0.162, "along_x_y_and_z_at_300_k_w_per_m_k": [0.164, 0.154, 0.168], "by_temperature_w_per_m_k": {"100 K": 0.153, "150 K": 0.158, "200 K": 0.16, "250 K": 0.161, "300 K": 0.162, "400 K": 0.162, "500 K": 0.163, "600 K": 0.163}, "notes_on_the_results": {"cautions": ["In this cell, some interpolated modes away from Γ are imaginary, and are left out."]}}, "dielectric_response": {"method": "Perturbation theory in r²SCAN+rVV10 by our DFT code, on one shifted k-point, with the ions' part from the harmonic modes at Γ. One soft mode can dominate that part in a cell.", "known_error": "These weren't checked against measurements, and defect levels in a quenched cell's gap can inflate them. In 99 chalcogenide cells the electronic constant was a median 6% above that of a method in VASP, and the static one 9%. In this cell, the program warned that the k-points may be too few for this response.", "electronic_dielectric_constant": 27.1, "static_dielectric_constant": 117.0, "mean_born_charges_e": {"Sb": 3.73, "Te": -0.51}}, "notes_on_the_results": {"remarks": ["4 of the 6 melts showed Bragg peaks at first, and ended amorphous only when cooled again, faster.", "1 of the 6 melts ended with crystallites or stacked layers, and is left out."]}, "run_times": ["r²SCAN+rVV10 relaxation, perturbation theory with a field and Allen–Feldman sums in our DFT code (100 atoms): 3,546 s on 16 vCPUs (AMD EPYC)."]}